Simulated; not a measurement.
{"formula": "Ti4Ta4Nb3", "space_group": "C2/m", "property": "orbital make-up of the electronic states", "method": {"name": "r²SCAN, with Löwdin's projections of the states", "program": "our DFT code", "known_error": "In our tests on 61 crystals, our DFT code and VASP agreed within 0.05 eV on a centre and 1 point on a share nine times in ten, but another choice of orbitals often changes a share by 10 to 60% of itself, and typically moves a centre by 0.1 eV, or by 0.3 for an early metal's d and 0.7 for a metal's p."}, "notes": ["Our DFT code projects the states on free atoms' orbitals, made orthogonal by Löwdin's method, and our own script averages over energy, so counts and shares are approximate.", "A shell's centre is the mean energy of the middle 80% of its filled states, over all its element's atoms, and its marks are the means around their 10% and 90% points. Its count includes its share of the bonds, so a formally empty shell has one too.", "Energies are from the Fermi level, and states are counted down to −17 eV. A shell may have gaps between its marks, so its centre is a mean and needn't be a level. Weight in a distant band can pull a mark far out, and the centre too.", "Densities of states are of both spins, and are converged to about 5%, except beside narrow peaks and in dips. Those at the Fermi level are averaged over about 0.1 eV, so beside a steep edge they take in its tail.", "The rest of the states lies in shells that aren't named, such as most elements' outer s, or in no orbital, as between the atoms. Most metals' empty p shells aren't projected on, so their neighbours' counts and shares take in part of that weight.", "These states are calculated without spin–orbit coupling, which would split Ta 5d."], "caution": "The crystal's structure or ground state is in some doubt; see the notes after the results.", "structure": {"cell": {"a": 29.372, "b": 4.644, "c": 2.864, "beta": 93.01}, "sites": [["Ti", "4i", 0.182, 0, 0.4377], ["Ti", "4i", 0.4537, 0, 0.655], ["Ta", "4i", 0.0902, 0, 0.765], ["Ta", "4i", 0.2732, 0, 0.1605], ["Nb", "2a", 0, 0, 0], ["Nb", "4i", 0.3639, 0, 0.9155]], "relaxed_in": "r²SCAN", "starting_structure": "a calculated one from the Alexandria database"}, "values": {"filled_shells": {"Ti 3d": {"electrons_per_atom": 2.8, "centre_eV": -1.26, "lower_mark_eV": -3.0, "upper_mark_eV": -0.2}, "Ta 5d": {"electrons_per_atom": 4.1, "centre_eV": -1.61, "lower_mark_eV": -3.2, "upper_mark_eV": -0.4}, "Nb 4d": {"electrons_per_atom": 4.5, "centre_eV": -1.56, "lower_mark_eV": -3.2, "upper_mark_eV": -0.3}}, "states_at_the_fermi_level_per_eV_per_atom": 1.25, "mean_states_per_eV_per_atom_in_ranges_from_the_fermi_level": {"−1.5 to 0 eV": 1.56, "−0.3 to 0 eV": 1.48, "0 to 0.3 eV": 1.19, "0 to 1.5 eV": 0.84}, "shares_at_the_fermi_level_percent": {"Ti 3d": 35, "Ta 5d": 25, "Nb 4d": 24, "the rest": 17}, "states_at_the_fermi_level_per_eV_per_atom_of_its_element": {"Ti 3d": 1.2, "Ta 5d": 0.85, "Nb 4d": 1.09}}, "ground_state": {"method": "r²SCAN", "program": "our DFT code", "energy_above_hull_meV_per_atom": 43, "magnetic_order": "antiferromagnetic"}, "notes_on_the_results": {"notes": ["Within 1.5 eV of the Fermi level the density of states, per eV and atom and averaged over about 0.1 eV, is highest (2.12) at −1.15 eV. It stays above half of that from −1.38 to +0.62 eV. Within 1.5 eV of the Fermi level it is lowest (0.36) at +1.30 eV.", "The remaining notes are on the crystal's structure and ground state.", "DFT often gives a metal weak moments that the real one lacks, so this one's may not be real."]}, "run_times": {"this_property": ["Our DFT code, r²SCAN single point with density of states (22 atoms, 384 k-points, 2,352-point k-mesh for the density of states, spin-polarised): 13 min on 16 vCPUs (AMD EPYC)."]}}